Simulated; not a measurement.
{"formula": "Ag2ZnSiO4", "space_group": "I-4", "property": "Seebeck coefficient against doping and temperature", "of": {"carriers": "holes"}, "method": {"name": "Boltzmann equation at a constant relaxation time, on HSE06's bands with spin–orbit coupling, as our own script fitted them to its levels and r²SCAN's", "program": "The DFT code and BoltzTraP2 26.3.1", "known_error": "In our tests on 16 doped crystals with gaps under 1 eV in r²SCAN, it missed 66 measured coefficients by 20 μV/K in the median, and nine in ten by under 70."}, "notes": ["BoltzTraP2 interpolated the bands from 258 k-points that symmetry leaves distinct, and misses further points near the edges by about 1 meV.", "Each mass is that of one parabolic band with as many holes and the same conductivity or Seebeck coefficient.", "The values without an axis are for grains of all orientations side by side.", "While one sign of carrier conducts, the coefficient depends on how the relaxation time changes with energy, and not on its length. The second set of values has scattering in proportion to the density of states, which in doped crystals missed measurements by more, nearly always falling short, and sometimes had the wrong sign.", "Doping only moves the Fermi level in the static crystal's bands, which is crude at 10²¹ per cm³. Phonon drag and polarons are left out, and whether the crystal can be so doped or so heated isn't calculated.", "The remaining notes are on the crystal's structure and ground state.", "r²SCAN puts Cu's and Ag's filled d levels too high, so such a compound's gap is typically 0.8 to 1.5 eV too narrow, and can close."], "caution": "Some of these results are doubtful; see the notes after them.", "structure": {"cell": {"a": 4.996, "c": 8.272}, "sites": [["Ag", "2a", 0, 0, 0], ["Ag", "2c", 0, 0.5, 0.25], ["Zn", "2b", 0, 0, 0.5], ["Si", "2d", 0, 0.5, 0.75], ["O", "8g", 0.1519, 0.2773, 0.6376]], "relaxed_in": "r²SCAN", "starting_structure": "a calculated one from the Alexandria database"}, "values": {"net_doping_per_cm3": [1e+18, 1e+19, 1e+20, 1e+21], "seebeck_coefficient_microvolt_per_K": {"300 K": [765, 567, 370, 183], "600 K": [837, 639, 441, 244], "900 K": [871, 673, 474, 276]}, "seebeck_coefficient_with_scattering_by_density_of_states_microvolt_per_K": {"300 K": [690, 492, 297, 127], "600 K": [795, 597, 400, 209], "900 K": [846, 648, 450, 255]}, "seebeck_coefficient_by_axis_microvolt_per_K": {"a": {"300 K": [768, 570, 373, 185], "600 K": [840, 641, 443, 246], "900 K": [873, 674, 476, 278]}, "c": {"300 K": [750, 552, 355, 169], "600 K": [826, 628, 429, 234], "900 K": [863, 665, 466, 269]}}, "conductivity_over_relaxation_time_1e18_per_ohm_m_s": {"300 K": [0.0088, 0.088, 0.87, 8.2], "600 K": [0.0065, 0.065, 0.65, 6.2], "900 K": [0.0053, 0.053, 0.52, 5.1]}, "conductivity_over_relaxation_time_by_axis_1e18_per_ohm_m_s": {"a": {"300 K": [0.011, 0.11, 1.1, 10], "600 K": [0.0083, 0.083, 0.83, 7.9], "900 K": [0.0067, 0.067, 0.67, 6.5]}, "c": {"300 K": [0.0046, 0.046, 0.45, 4.0], "600 K": [0.0031, 0.031, 0.3, 2.8], "900 K": [0.0023, 0.023, 0.23, 2.2]}}, "fermi_level_below_the_valence_band_top_eV": {"300 K": [-0.16, -0.1, -0.04, 0.03], "600 K": [-0.39, -0.27, -0.15, -0.03], "900 K": [-0.64, -0.46, -0.28, -0.09]}, "conductivity_mass_in_electron_masses": {"300 K": [3.2, 3.2, 3.2, 3.5], "600 K": [4.3, 4.3, 4.3, 4.5], "900 K": [5.4, 5.4, 5.4, 5.6]}, "seebeck_mass_in_electron_masses": {"300 K": [8.2, 8.2, 8.2, 8.2], "600 K": [7.2, 7.2, 7.2, 7.0], "900 K": [6.2, 6.2, 6.2, 6.1]}, "highest_power_factor_over_relaxation_time_1e10_W_per_m_K2_s": {"300 K": 27, "600 K": 37, "900 K": 39}, "doping_at_that_power_factor_per_cm3": {"300 K": 1e+21, "600 K": 1e+21, "900 K": 1e+21}, "seebeck_coefficient_at_that_power_factor_microvolt_per_K": {"300 K": 183, "600 K": 244, "900 K": 276}, "gap_of_these_bands_eV": 2.06}, "ground_state": {"method": "r²SCAN", "program": "dft", "energy_above_hull_meV_per_atom": 14, "magnetic_order": "none"}, "notes_on_the_results": {"notes": ["The bands are r²SCAN's, corrected by a fit to HSE06's own levels at 46 k-points. Near the edges the fit misses a point that is left out of it by about 2 meV, on average.", "The bands have a gap of 2.06 eV, against a gap of 0.85 eV in r²SCAN with spin–orbit coupling.", "Within 0.3 eV of their top, the valence bands have maxima at a point near k = (0.58, 0.09, 0.01) (4 valleys, in one spin–orbit branch), at a point near k = (0.56, 0.07, 0.01) (4 valleys, in one spin–orbit branch, 0.03 eV lower), at the zone-boundary point k = (0.5, 0, 0.5) (2 valleys, in one spin–orbit branch, 0.19 eV lower) and at the zone-boundary point k = (0.5, 0, 0.5) (4 valleys, in one spin–orbit branch, 0.20 eV lower). Here k is in the reciprocal axes of the conventional cell. Valleys with a barrier of under 15 meV between them count as one. Where the coupling parts the spins, a valley that is named for a point may lie beside it.", "The highest power factor is sought among the dopings of 10¹⁷ to 10²¹ per cm³ that give the coefficient the carriers' own sign, and leave the Fermi level within 0.5 eV of the gap. At 300, 600 and 900 K it is still rising at one of those limits."]}, "run_times": {"this_property": ["r²SCAN+SOC single point with band energies, 5 runs (8 atoms, 6×6×6 k-mesh): from 8 s (bands at 27 k-points) to 24 s (bands at 180 k-points) on 16 vCPUs (AMD EPYC), summing to 64 s.", "Gaussian-process model of a hybrid's correction to the bands, 3 runs: 2 to 3 s each on 4 vCPUs (AMD EPYC), summing to 7 s.", "HSE06+SOC single point with band energies, 2 runs (8 atoms, 4×4×4 k-mesh, light settings): 38 s (bands at 14 k-points) and 50 s (bands at 18 k-points) on 16 vCPUs (AMD EPYC).", "BoltzTraP2, band interpolation and Boltzmann transport (8 atoms, 12 bands, 258 irreducible k-points): 9 s on 4 vCPUs (AMD EPYC).", "BoltzTraP2, band interpolation and search for valleys (8 atoms, 12 bands, 258 irreducible k-points): 5 s on 4 vCPUs (AMD EPYC).", "Together these used 42 vCPU-minutes."]}}